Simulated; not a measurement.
{"formula": "SrCuSb2", "space_group": "P4/nmm", "property": "orbital make-up of the electronic states", "method": {"name": "r²SCAN+rVV10, with Löwdin's projections of the states", "program": "our DFT code", "known_error": "In our tests on 61 crystals, our DFT code and VASP agreed within 0.05 eV on a centre and 1 point on a share nine times in ten, but another choice of orbitals often changes a share by 10 to 60% of itself, and typically moves a centre by 0.1 eV, or by 0.3 for an early metal's d and 0.7 for a metal's p."}, "notes": ["Our DFT code projects the states on free atoms' orbitals, made orthogonal by Löwdin's method, and our own script averages over energy, so counts and shares are approximate.", "A shell's centre is the mean energy of the middle 80% of its filled states, over all its element's atoms, and its marks are the means around their 10% and 90% points. Its count includes its share of the bonds, so a formally empty shell has one too.", "Energies are from the Fermi level, and states are counted down to −12 eV, or −17 for Sb 5s and Sb 5p. A shell may have gaps between its marks, so its centre is a mean and needn't be a level. Weight in a distant band can pull a mark far out, and the centre too.", "Densities of states are of both spins, and are converged to about 5%, except beside narrow peaks and in dips. Those at the Fermi level are averaged over about 0.1 eV, so beside a steep edge they take in its tail.", "The rest of the states lies in shells that aren't named, such as most elements' outer s, or in no orbital, as between the atoms. Most metals' empty p shells aren't projected on, so their neighbours' counts and shares take in part of that weight.", "The empty d shell of Sr is projected on for the shares, and not for the counts.", "The d shell of Sr is wide enough to take in part of the neighbours' states, so its weight at the Fermi level can be too high.", "These states are calculated without spin–orbit coupling, which would split Sb 5p."], "values": {"filled_shells": {"Cu 3d": {"electrons_per_atom": 9.8, "centre_eV": -3.15, "lower_mark_eV": -4.0, "upper_mark_eV": -2.1}, "Sb 5s": {"electrons_per_atom": 1.8, "centre_eV": -9.16, "lower_mark_eV": -10.6, "upper_mark_eV": -4.6}, "Sb 5p": {"electrons_per_atom": 4.0, "centre_eV": -2.46, "lower_mark_eV": -5.1, "upper_mark_eV": -0.5}}, "states_at_the_fermi_level_per_eV_per_atom": 0.45, "mean_states_per_eV_per_atom_in_ranges_from_the_fermi_level": {"−1.5 to 0 eV": 0.59, "−0.3 to 0 eV": 0.48, "0 to 0.3 eV": 0.39, "0 to 1.5 eV": 0.25}, "shares_at_the_fermi_level_percent": {"Sb 5p": 64, "Sr 4d": 19, "Cu 3d": 11, "Sb 5s": 2, "the rest": 4}, "states_at_the_fermi_level_per_eV_per_atom_of_its_element": {"Sr 4d": 0.34, "Cu 3d": 0.19, "Sb 5s": 0.02, "Sb 5p": 0.58}}, "structure": {"origin_choice": 2, "cell": {"a": 4.4, "c": 10.706}, "sites": [["Sr", "2c", 0.25, 0.25, 0.2466], ["Cu", "2a", 0.75, 0.25, 0], ["Sb", "2b", 0.75, 0.25, 0.5], ["Sb", "2c", 0.25, 0.25, 0.8693]], "relaxed_in": "r²SCAN+rVV10", "starting_structure": "a calculated one from the Alexandria database"}, "ground_state": {"method": "r²SCAN+rVV10", "program": "our DFT code", "energy_above_hull_meV_per_atom": 26, "magnetic_order": "none"}, "notes_on_the_results": {"notes": ["Within 1.5 eV of the Fermi level the density of states, per eV and atom and averaged over about 0.1 eV, is highest (0.70) at −1.15 eV. Within 1.5 eV of the Fermi level it is lowest (0.11) at +1.15 eV."]}, "run_times": {"this_property": ["Our DFT code, r²SCAN+rVV10 single point with density of states, 2 runs (8 atoms, 256 k-points, 1,350-point k-mesh for the density of states): 18 to 21 s each on 16 vCPUs (AMD EPYC).", "Of these, the runs added for the analysis of the shells (methods run: r²SCAN+rVV10) used 4.8 vCPU-minutes.", "Of these, the runs added for the analysis of the Fermi level (methods run: r²SCAN+rVV10) used 5.6 vCPU-minutes.", "A calculation may also rest on runs that weren't added for it."]}}